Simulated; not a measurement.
{"formula": "SrCoO3", "space_group": "R-3m", "property": "Bader charges", "method": {"name": "r²SCAN+U (U = 2.3 eV on Co), with Bader's analysis of the density", "program": "our DFT code", "known_error": "In our tests on over 100 crystals, our DFT code's and VASP's mean charges of an element differed by 0.01 e in the median, and by about 0.3 e at most, in perchlorates, where our DFT code's match a calculation with all the electrons."}, "notes": ["A Bader charge is not an oxidation state: in a salt it's usually smaller, and in an alloy it also counts how the atoms share the space.", "Our own script averages the atoms' charges, and gives any maximum of the density on a bond between two like atoms of a non-metal or metalloid to those atoms.", "Electrons between the atoms, as in an electride, count as an atom's unless the density has a maximum there.", "The remaining notes are on the crystal's structure and ground state.", "A real form can lie above another if it is made at high pressure or temperature. DFT can also misrank two forms, as r²SCAN puts rutile above anatase, and hcp Co above bcc.", "r²SCAN+U can choose the wrong magnetic order, or give one to a crystal that really has none.", "With a U, an order of the d orbitals can distort a crystal far more than it really does."], "caution": "The crystal's structure or ground state is in some doubt; see the notes after the results.", "values": {"mean_charges_e": {"Sr": 1.63, "Co": 1.75, "O": -1.13}, "mean_basin_volumes_Å3": {"Sr": 14.9, "Co": 6.8, "O": 11.5}}, "structure": {"cell": {"a": 5.436, "c": 6.576}, "sites": [["Sr", "3a", 0, 0, 0], ["Co", "3b", 0, 0, 0.5], ["O", "9e", 0.5, 0, 0]], "relaxed_in": "r²SCAN+U (U = 2.3 eV on Co)", "starting_structure": "a measured one from the Crystallography Open Database"}, "ground_state": {"method": "r²SCAN+U", "program": "our DFT code", "energy_above_hull_meV_per_atom": 86, "magnetic_order": "ferromagnetic", "kind_of_order_is_decided_in_this_method": false}, "notes_on_the_results": {"notes": ["The remaining notes are on the crystal's structure and ground state.", "The crystal's structure is within 0.1 Å of space group Pm-3m.", "The crystal's relaxation began in space group Pm-3m with 5 atoms in the primitive cell, and didn't keep that symmetry.", "Another structure of this formula, one built by analogy with a form of BaSr₃Co₄O₁₂, in space group Pnma, lies 83 meV per atom below the crystal.", "The magnetic order is undecided, since the lowest states are too close to rank with confidence.", "The Co ions lie on a symmetry axis and, by a rough count from the net moment, may have their d level partly filled, and no run started from a Jahn–Teller distortion that alternates from ion to ion. So r²SCAN+U could have missed a gap that needs such a distortion, or an order of the orbitals or charges.", "The crystal comes out as a metal with its U, which suits insulators: a U favours moments, and an order of charges or orbitals that would open a gap can be missed."]}, "run_times": {"this_property": ["Our DFT code, r²SCAN+U single point with Bader charges (5 atoms, 2,048 k-points, spin-polarised): 24 s on 4 vCPUs (AMD EPYC)."]}}